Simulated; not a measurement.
{"formula": "TlBiP2S6", "space_group": "P2_1", "property": "spin–orbit splittings at the band edges", "method": {"name": "r²SCAN with spin–orbit coupling", "program": "dft", "known_error": "In our tests on 11 semiconductors with no atom heavier than tellurium, r²SCAN's split-off energies were typically 5% under the measured ones (in Carrier and Wei, arXiv:cond-mat/0403409), while its gaps are usually too narrow, and its spin splittings have had only one test against measurement (Sakano et al., arXiv:1205.3005)."}, "notes": ["The bands, and so the gap, were made self-consistent with spin–orbit coupling, with no atom moved.", "Coordinates of k are in the reciprocal axes of the conventional cell.", "The remaining notes are on the crystal's structure and ground state.", "Without spin–orbit coupling, the gap in r²SCAN of a compound of Pb, Bi or Po can be far wider than the real one, as it is in PbTe and Bi₂Te₃.", "With spin–orbit coupling a gap in r²SCAN is usually too narrow, so it needn't be nearer the real one than the gap without."], "values": {"r²SCAN_gap_without_the_coupling_eV": 2.24, "r²SCAN_gap_with_the_coupling_eV": 1.51, "valence_top_at": "zone-boundary point k = (0.5, 0, 0)", "conduction_bottom_at": "near k = (0.33, 0, −0.48)", "valence_spin_splitting_meV": 0, "valence_spin_splitting_coefficient_α_eV_Å": "under 0.05", "conduction_spin_splitting_meV": 260, "conduction_spin_splitting_coefficient_α_eV_Å": 1.3}, "measured": ["Measured: band gap 1.81 eV (optical).", "Measured: optical gap 1.81 eV (at 298 K, by diffuse reflectance)."], "structure": {"cell": {"a": 6.684, "b": 7.519, "c": 9.936, "beta": 91.58}, "sites": [["Tl", "2a", 0.1944, 0, 0.0021], ["Bi", "2a", 0.2924, 0.2601, 0.4838], ["P", "2a", 0.1895, 0.7151, 0.3272], ["P", "2a", 0.3004, 0.4904, 0.2006], ["S", "2a", 0.071, 0.3017, 0.7521], ["S", "2a", 0.0903, 0.3001, 0.2304], ["S", "2a", 0.1546, 0.601, 0.5143], ["S", "2a", 0.3309, 0.5732, 0.0143], ["S", "2a", 0.411, 0.9034, 0.328], ["S", "2a", 0.4473, 0.9111, 0.692]], "relaxed_in": "r²SCAN", "starting_structure": "a measured one from the Crystallography Open Database"}, "ground_state": {"method": "r²SCAN", "program": "dft", "energy_above_hull_meV_per_atom": 0, "magnetic_order": "none"}, "notes_on_the_results": {"notes": ["Without the coupling, neither edge is a threefold level that lies clear of the other bands, so no split-off energy is given.", "Spins at the valence edge: the band's two branches lie within 1 meV of each other. Near the zone-boundary point k = (0.5, 0, 0) they have no splitting that is linear in k, or one with a coefficient under 0.05 eV Å. The fit gives about 0.035, which is too small to be resolved here.", "Spins at the conduction edge: the band's two branches lie 258 meV apart. The edge lies 0.157 Å⁻¹ from the zone-boundary point k = (0.5, 0, −0.5), where time reversal makes them meet, and 116 meV lower than the band there. Near that point they part by 2αk, with a linear coefficient α of 1.33 eV Å roughly along [1 0 0], 0.15 roughly along [0 0 1], and next to nothing at right angles to both. The spins keep mostly to one axis, along [0 0 1]. Their component along it makes up 100% of their squared length, with each direction of k weighted by its splitting squared. Rashba's pattern makes up 50% of the spins' squared length, with the same weights."]}, "run_times": {"this_property": ["r²SCAN+SOC single point with band energies (20 atoms, 24 k-points, with a search for the band edges over many further k-points): 2.1 min on 16 vCPUs (AMD EPYC)."]}}